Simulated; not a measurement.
{"property": "hyperfine couplings of a paramagnetic defect, as ESR and ENDOR would see them", "host": "4H-SiC", "formula": "SiC", "defect": "B on a site of C next to Si on a site of C", "symbol": "B_C–Si_C", "charge": 0, "spin_S": "1/2", "lies_on": "the quasi-cubic site of C and the quasi-cubic site of C", "method": "Every coupling is calculated by DFT, and not measured, in the plane-wave PAW program VASP 6.6.1 (a patched build), with the tensors as in Szász, Hornos, Marsman and Gali (Phys. Rev. B 88, 075202). Each is under its method's name: the screened hybrid HSE06; DD-PBE0, an unscreened hybrid with a share of 1/ε∞ = 0.151 of exact exchange (with ε∞ from r²SCAN in our DFT code); the meta-GGA r²SCAN; or the GGA PBEsol. With less exact exchange a trapped carrier tends to spread further. The cell has 160 sites, on r²SCAN's lattice from our DFT code, with the Γ point alone, a cutoff of 400 eV and the PAW files B, C and Si_GW. The starting structure and the spin came from an earlier search over sites, shapes and spins, in r²SCAN and HSE06 in our DFT code. HSE06 relaxed it at that spin, aiming at forces under 0.05 eV/Å. Each method was then made self-consistent at that one structure and spin, from HSE06's orbitals. To show the one k-point's error, which is probably smaller in the hybrids, PBEsol was also run on a 2×2×2 Monkhorst–Pack mesh. The contact term includes VASP's perturbative term for the core's polarisation at B and C, which VASP finds with a GGA's potential in every method. It leaves out the frozen core's polarisation at Si. The calculation is scalar-relativistic, with no spin–orbit coupling, and so has no g shift and no orbital term. It has no vibrations either. Nuclear spins, moments and abundances are from EasySpin's table, after Stone (IAEA INDC(NDS)-0658 and 0650).", "lab_check": "For nuclei other than transition-metal guests' own, the method passed its check against 73 measured couplings of 45 centres: HSE06's median error in a coupling's size was 7%, with 65 within 30%. DD-PBE0's was 7%, r²SCAN's 10% and PBEsol's 19%. HSE06's median error in 16 measured quadrupole couplings' sizes was 8%, and 58 of 71 centres had the point group of their source's model. Signs weren't checked, and many of the measured values were read from abstracts or from others' tables. Another 8 measured centres have no finished calculation.", "known_error": "In tests in HSE06 on a few centres, the largest coupling of the atom with the most spin changed by up to 7% in a cell twice as large (5 centres, in SiC, AlN, Si₃N₄ and HfO₂), by up to 3% with a higher cutoff and finer grids (9 centres), and by under 1% when relaxed further (10). In the first two of those tests, weaker couplings changed by up to 11% and 6%. All of those were at the Γ point. For five more centres in smaller cells of InGaZnO₄, In₂O₃ and ZnO, three of them at a mean-value point, the higher cutoff and finer grids changed none by over 4%. In narrower gaps the spin reaches further, and the errors are larger: for Se⁺ in Si, in PBEsol, 512 sites on a mesh changed the nearest Si's coupling by about 20%, and a weaker one by over a factor of two. Each PAW file was tested on a few small radicals or free ions, against all-electron X2C in PySCF in the same functional, with the coupling's operator by our own code. Each isotope below has VASP's error in a for the worst test with s-like spin, and for the worst with pure p or d spin, whose a comes from polarisation alone, where there was such a test. Those errors are percentages of the all-electron HSE06 value, and a positive one lies on the side away from zero. With p or d spin, much of r²SCAN's and PBEsol's difference from HSE06 in a is this error in the core's treatment, so b and the atoms' spins compare the functionals more fairly. The field gradients weren't tested in that way. Quadrupole couplings of B, Zn, Ga, Ge and In may be somewhat off. Searching 61 defects again, with three times the random moves, found a lower state at 7 of their 183 stable charges (4%).", "definitions": "Couplings are for H = S·A·I, with the state's whole spin S, and include the sign of the isotope's magnetic moment. The isotropic part a is the contact term. The axial part b is half of the dipolar principal value of largest size, so an axial tensor has a + 2b along its axis and a − b across it. At g = 2, 28.0 MHz splits a line by 1 mT. Vzz is the electric field gradient's principal value of largest size, and η is |Vxx − Vyy|/|Vzz|. In the methods other than HSE06, b and Vzz are from the principal values whose axes lie nearest to HSE06's. An atom's spin is the net spin, in electrons, of all the space that is nearer to it than to any other atom, so a vacancy's is shared among its neighbours. The parts by angular momentum are those within its PAW sphere, which misses much of a diffuse orbital and can take in some of a neighbour's. Places are in Å from the defect's middle. They and the axes are in the Cartesian frame of the primitive cell below. A small v is a vacancy.", "structure_in_HSE06": {"in_words": "One Si lies on a 4-fold site of C, with 4 Si at 2.16 to 2.20 Å. One B lies on a 4-fold site of C, with 4 Si at 1.92 to 1.98 Å. Those two atoms are 2.95 Å apart.", "atoms_as_element_x_y_z_spin": ["Si -0.75 -1.27 -0.01 0.18", "B 0.75 1.27 0.01 0.23", "Si -0.90 0.75 0.83 0.12", "Si 2.32 0.39 0.70 0.00", "Si 0.72 1.31 -1.93 0.00", "Si 0.70 3.13 0.68 0.09", "Si 0.96 -2.34 0.76 0.00", "Si -0.80 -1.33 -2.17 0.00", "Si -2.54 -2.31 0.74 0.06"]}, "spin_on_all_atoms_by_element": {"HSE06": {"B": 0.23, "C": 0.27, "Si": 0.5}, "DD-PBE0": {"B": 0.22, "C": 0.28, "Si": 0.5}, "r²SCAN": {"B": 0.22, "C": 0.3, "Si": 0.48}, "PBEsol": {"B": 0.19, "C": 0.32, "Si": 0.48}, "PBEsol on the mesh": {"B": 0.2, "C": 0.3, "Si": 0.5}}, "isotopes": {"²⁹Si": {"I": "1/2", "γ/2π_MHz/T": -8.465, "natural_abundance_percent": 4.6832, "tests_on_radicals": {"with s-like spin": {"all_electron_a_in_HSE06_MHz": -416, "VASP's_error_percent": {"HSE06": 1, "r²SCAN": -5, "PBEsol": 2}}, "with pure p spin": {"all_electron_a_in_HSE06_MHz": -145, "VASP's_error_percent": {"HSE06": 3, "r²SCAN": -15, "PBEsol": 8}}, "VASP's_error_in_b_in_HSE06_percent": -1}}, "¹¹B": {"I": "3/2", "γ/2π_MHz/T": 13.663, "Q_barn": 0.04059, "natural_abundance_percent": 80.1, "tests_on_radicals": {"with s-like spin": {"all_electron_a_in_HSE06_MHz": 375, "VASP's_error_percent": {"HSE06": 1, "r²SCAN": 2, "PBEsol": 4}}, "with pure p spin": {"all_electron_a_in_HSE06_MHz": -22.0, "VASP's_error_percent": {"HSE06": 99, "r²SCAN": -81, "PBEsol": 5}}, "VASP's_error_in_b_in_HSE06_percent": 2}}, "¹³C": {"I": "1/2", "γ/2π_MHz/T": 10.708, "natural_abundance_percent": 1.07, "tests_on_radicals": {"with s-like spin": {"all_electron_a_in_HSE06_MHz": 288, "VASP's_error_percent": {"HSE06": 1, "r²SCAN": 9, "PBEsol": 5}}, "with pure p spin": {"all_electron_a_in_HSE06_MHz": 83.2, "VASP's_error_percent": {"HSE06": 5, "r²SCAN": 40, "PBEsol": 19}}, "VASP's_error_in_b_in_HSE06_percent": 3}}}, "about_the_shells": "No symmetry was imposed on the runs. The approximate point group has those of the crystal's operations that keep the nearby atoms within 0.07 Å (0.2 Å in a flexible network, if its bonds match), and the main spins and their couplings within 15%, in HSE06 or on a mesh if one was run. Spins and tensors are averaged over it, since the supercell and its k-point often have less symmetry than the defect. Where they split like nuclei by more than that, the group found is too low. A shell is the nuclei of one element that lie about as far from the defect's middle and whose principal values match within about 5% of the largest, by symmetry or by chance. Its values are their mean, and its place, neighbours and axis are those of one of them. Only the defect's own atoms, those with the most spin and the most strongly coupled are given, and none that lies nearly as close to the defect's image in the next cell. The values are for one frozen structure, whose spin can be gathered on fewer atoms than ESR finds. A real centre that hops or tunnels between like distortions shows their average, and one on another of the host's sites may differ.", "approximate_point_group": "C1", "shells": [{"nucleus": "²⁹Si", "count": 1, "role": "the defect's own", "place_Å": "-0.75 -1.27 -0.01", "from_the_nearest_atom_with_the_most_spin_Å": 2.95, "neighbours": "4 Si at 2.16 to 2.20 Å", "spin_on_each_atom": {"HSE06": 0.18, "DD-PBE0": 0.176, "r²SCAN": 0.174, "PBEsol": 0.164, "PBEsol on the mesh": 0.169}, "spin_in_its_sphere_in_HSE06": {"s": 0.006, "p": 0.091, "d": 0.008}, "isotropic_a_MHz": {"HSE06": -41.9, "DD-PBE0": -38.5, "r²SCAN": -51.8, "PBEsol on the mesh": -44.2}, "axial_b_MHz": {"HSE06": -30.4, "DD-PBE0": -29.6, "r²SCAN": -29.1, "PBEsol": -27.0, "PBEsol on the mesh": -27.4}, "principal_values_in_HSE06_MHz": [-103, -12.6, -10.4], "axis_of_b_in_HSE06": "0.21 0.97 0.15"}, {"nucleus": "¹¹B", "count": 1, "role": "the defect's own and the one with the most spin in HSE06", "place_Å": "0.75 1.27 0.01", "neighbours": "4 Si at 1.92 to 1.98 Å", "spin_on_each_atom": {"HSE06": 0.23, "DD-PBE0": 0.219, "r²SCAN": 0.224, "PBEsol": 0.194, "PBEsol on the mesh": 0.202}, "spin_in_its_sphere_in_HSE06": {"s": 0.01, "p": 0.133}, "isotropic_a_MHz": {"HSE06": 20.9, "DD-PBE0": 19.0, "r²SCAN": 35.1, "PBEsol": 16.1, "PBEsol on the mesh": 17.6}, "core's_part_of_a_in_HSE06_MHz": -21.6, "axial_b_MHz": {"HSE06": 16.3, "DD-PBE0": 15.5, "r²SCAN": 16.3, "PBEsol": 13.4, "PBEsol on the mesh": 13.9}, "principal_values_in_HSE06_MHz": [53.5, 5.28, 3.98], "axis_of_b_in_HSE06": "0.45 0.90 0.02", "quadrupole_coupling_eQVzz/h_MHz": {"HSE06": 1.43, "DD-PBE0": 1.36, "r²SCAN": 1.36, "PBEsol": 1.21, "PBEsol on the mesh": 1.25}, "η_in_HSE06": 0.4}, {"nucleus": "²⁹Si", "count": 1, "place_Å": "0.70 3.13 0.68", "from_the_nearest_atom_with_the_most_spin_Å": 1.98, "neighbours": "3 C at 1.88 to 1.89 Å and 1 B at 1.98 Å", "spin_on_each_atom": {"HSE06": 0.086, "DD-PBE0": 0.083, "r²SCAN": 0.081, "PBEsol": 0.076, "PBEsol on the mesh": 0.077}, "spin_in_its_sphere_in_HSE06": {"s": 0.009, "p": 0.043, "d": 0.01}, "isotropic_a_MHz": {"HSE06": -78.5, "DD-PBE0": -74.2, "r²SCAN": -75.8, "PBEsol": -69.0, "PBEsol on the mesh": -76.9}, "axial_b_MHz": {"HSE06": -15.9, "DD-PBE0": -15.1, "r²SCAN": -15.0, "PBEsol": -13.3, "PBEsol on the mesh": -13.2}, "principal_values_in_HSE06_MHz": [-110, -63.8, -61.5], "axis_of_b_in_HSE06": "-0.10 0.93 0.35"}, {"nucleus": "²⁹Si", "count": 1, "place_Å": "-2.54 -2.31 0.74", "from_the_nearest_atom_with_the_most_spin_Å": 4.91, "neighbours": "3 C at 1.87 to 1.88 Å and 1 Si at 2.20 Å", "spin_on_each_atom": {"HSE06": 0.061, "DD-PBE0": 0.06, "r²SCAN": 0.058, "PBEsol": 0.057, "PBEsol on the mesh": 0.064}, "spin_in_its_sphere_in_HSE06": {"s": 0.004, "p": 0.026, "d": 0.006}, "isotropic_a_MHz": {"HSE06": -34.5, "DD-PBE0": -31.9, "r²SCAN": -34.6, "PBEsol": -28.6, "PBEsol on the mesh": -33.0}, "axial_b_MHz": {"HSE06": -9.53, "DD-PBE0": -9.21, "r²SCAN": -8.91, "PBEsol": -8.32, "PBEsol on the mesh": -9.48}, "principal_values_in_HSE06_MHz": [-53.5, -25.6, -24.3], "axis_of_b_in_HSE06": "0.84 0.43 -0.34"}, {"nucleus": "²⁹Si", "count": 1, "place_Å": "-0.90 0.75 0.83", "from_the_nearest_atom_with_the_most_spin_Å": 1.92, "neighbours": "2 C at 1.85 Å, 1 B at 1.92 Å and 1 Si at 2.19 Å", "spin_on_each_atom": {"HSE06": 0.121, "DD-PBE0": 0.116, "r²SCAN": 0.111, "PBEsol": 0.104, "PBEsol on the mesh": 0.107}, "spin_in_its_sphere_in_HSE06": {"s": 0.002, "p": 0.064, "d": 0.014}, "isotropic_a_MHz": {"HSE06": -3.48, "DD-PBE0": -4.05, "r²SCAN": -18.6}, "axial_b_MHz": {"HSE06": -23.1, "DD-PBE0": -21.8, "r²SCAN": -21.1, "PBEsol": -18.7, "PBEsol on the mesh": -19.3}, "principal_values_in_HSE06_MHz": [-49.6, 20.4, 18.8], "axis_of_b_in_HSE06": "0.44 0.90 0.03"}, {"nucleus": "¹³C", "count": 1, "place_Å": "2.26 3.98 0.03", "from_the_nearest_atom_with_the_most_spin_Å": 3.11, "neighbours": "4 Si at 1.88 to 1.89 Å", "spin_on_each_atom": {"HSE06": 0.052, "DD-PBE0": 0.051, "r²SCAN": 0.053, "PBEsol": 0.05, "PBEsol on the mesh": 0.051}, "spin_in_its_sphere_in_HSE06": {"s": 0.004, "p": 0.029}, "isotropic_a_MHz": {"HSE06": 21.4, "DD-PBE0": 19.8, "r²SCAN": 24.6, "PBEsol": 17.2, "PBEsol on the mesh": 21.9}, "core's_part_of_a_in_HSE06_MHz": -5.57, "axial_b_MHz": {"HSE06": 5.41, "DD-PBE0": 5.34, "r²SCAN": 5.63, "PBEsol": 5.04, "PBEsol on the mesh": 4.99}, "principal_values_in_HSE06_MHz": [32.3, 16.1, 16.0], "axis_of_b_in_HSE06": "0.63 0.77 -0.10"}, {"nucleus": "¹³C", "count": 1, "place_Å": "-2.37 -4.03 0.03", "from_the_nearest_atom_with_the_most_spin_Å": 6.15, "neighbours": "4 Si at 1.88 to 1.90 Å", "spin_on_each_atom": {"HSE06": 0.04, "DD-PBE0": 0.04, "r²SCAN": 0.042, "PBEsol": 0.041, "PBEsol on the mesh": 0.043}, "spin_in_its_sphere_in_HSE06": {"s": 0.003, "p": 0.021}, "isotropic_a_MHz": {"HSE06": 14.1, "DD-PBE0": 12.9, "r²SCAN": 17.0, "PBEsol": 11.0, "PBEsol on the mesh": 14.4}, "core's_part_of_a_in_HSE06_MHz": -4.23, "axial_b_MHz": {"HSE06": 4.07, "DD-PBE0": 4.11, "r²SCAN": 4.39, "PBEsol": 4.08, "PBEsol on the mesh": 4.26}, "principal_values_in_HSE06_MHz": [22.2, 10.0, 9.93], "axis_of_b_in_HSE06": "0.38 0.92 0.12"}, {"nucleus": "²⁹Si", "count": 1, "place_Å": "2.26 5.76 0.66", "from_the_nearest_atom_with_the_most_spin_Å": 4.78, "neighbours": "4 C at 1.88 to 1.89 Å", "spin_on_each_atom": {"HSE06": 0.01, "DD-PBE0": 0.011, "r²SCAN": 0.011, "PBEsol": 0.011, "PBEsol on the mesh": 0.011}, "spin_in_its_sphere_in_HSE06": {"s": 0.001, "p": 0.004, "d": 0.002}, "isotropic_a_MHz": {"HSE06": -9.67, "DD-PBE0": -9.69, "r²SCAN": -10.8, "PBEsol": -9.96, "PBEsol on the mesh": -10.7}, "axial_b_MHz": {"HSE06": -1.87, "DD-PBE0": -1.86, "r²SCAN": -1.96, "PBEsol": -1.81, "PBEsol on the mesh": -1.81}, "principal_values_in_HSE06_MHz": [-13.4, -7.99, -7.61], "axis_of_b_in_HSE06": "-0.12 0.90 0.41"}], "agreement_between_methods": {"about": "Each is against HSE06. The overlap is 1 − Σ|s − s′|/Σ(|s| + |s′|) over all atoms, and is 1 where their spins are the same. The counts and the mean are over the shells above that have a principal value of 5 MHz or more in HSE06, and the mean is of the changes' sizes, in the principal value whose axis lies nearest to that of HSE06's largest.", "DD-PBE0": {"overlap_of_the_atoms'_spins": 0.98, "shells_with_the_same_sign_of_a": "8 of 8", "same_strongest_shell": true, "mean_change_in_the_largest_principal_value_percent": 5}, "r²SCAN": {"overlap_of_the_atoms'_spins": 0.97, "shells_with_the_same_sign_of_a": "8 of 8", "same_strongest_shell": false, "mean_change_in_the_largest_principal_value_percent": 12}, "PBEsol": {"overlap_of_the_atoms'_spins": 0.92, "shells_with_the_same_sign_of_a": "8 of 8", "same_strongest_shell": true, "mean_change_in_the_largest_principal_value_percent": 12}}, "host_crystal": {"space_group": "P6_3mc", "primitive_cell_Å": ["3.0779 0.0000 0.0000", "-1.5390 2.6655 0.0000", "0.0000 0.0000 10.0772"], "supercell_matrix": [[0, 4, 0], [2, -1, -1], [-5, -2, 0]], "nearest_image_Å": 12.3}, "run_times": ["a rough start in PBEsol or PBEsol+U, an HSE06 relaxation, and the couplings in HSE06 and then in the three other methods, and in PBEsol on a mesh, in VASP (160 atoms): 2,786 s on 16 vCPUs (AMD EPYC)."]}